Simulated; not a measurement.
{"formula": "Cs2SbCl6", "space_group": "I4_1/amd", "property": "band gap", "method": {"name": "HSE06, without phonons or spin–orbit coupling, but for the values that name the coupling", "program": "dft", "known_error": "In our tests on 31 oxides and halides of Zn, Cd, Ga, In, Ge, Sn or Sb, HSE06's gap was nearly always narrower than the measured one, by 0.55 eV on average."}, "notes": ["HSE06's band edges were sought on its k-mesh, at points where the ground state's bands lie at or near their edges, and where its own levels pointed to a narrower gap. So a place that symmetry doesn't fix is usually taken from those bands, and is only rough.", "The change that spin–orbit coupling makes to the gap is from HSE06 made self-consistent with it.", "Coordinates of k are in the reciprocal axes of the conventional cell."], "caution": "Some of these results are doubtful; see the notes after them.", "structure": {"origin_choice": 2, "cell": {"a": 10.29, "c": 20.729}, "sites": [["Cs", "16f", 0.2354, 0, 0], ["Sb", "4a", 0, 0.75, 0.125], ["Sb", "4b", 0, 0.25, 0.375], ["Cl", "8e", 0, 0.25, 0.2575], ["Cl", "8e", 0, 0.25, 0.7489], ["Cl", "16h", 0, -0.0044, 0.8716], ["Cl", "16h", 0, 0.0136, 0.3759]], "relaxed_in": "r²SCAN+rVV10", "starting_structure": "a calculated one from the Materials Project"}, "values": {"band_gap_eV": 0.16, "gap_type": "indirect", "valence_top_at": "Γ", "conduction_bottom_at": "near k = (0.6, 0, 0)", "least_direct_gap_eV": 0.29, "least_direct_gap_at": "near k = (0.4, 0, 0)", "band_gap_with_spin_orbit_eV": 0.16, "least_direct_gap_with_spin_orbit_eV": 0.29}, "ground_state": {"method": "r²SCAN+rVV10", "program": "dft", "energy_above_hull_meV_per_atom": 0, "band_gap_eV": 0.0, "band_gap_with_spin_orbit_eV": 0.0, "magnetic_order": "none"}, "notes_on_the_results": {"notes": ["In so narrow a gap the coupling may have inverted the bands, which this calculation doesn't check.", "The remaining notes are on the crystal's structure and ground state.", "The ground state's Fermi level lies about 0.9 eV above a gap of about 0.9 eV, with 4 electrons between them for every 36 atoms, and about 0.3 eV below a gap of about 3.0 eV, with 4 holes between them for every 36 atoms.", "By the formula's charges, its Sb has a partly filled s shell, so in the real crystal those ions may split into two valences and open a gap. In our tests BaBiO₃, SrBiO₃ and BiO₂ were metals with one Bi site, but had gaps in lower forms with two."]}, "run_times": {"this_property": ["HSE06 single point with band energies, 3 runs (36 atoms, 9 k-points): from 74 s (bands at 11 k-points) to 86 s (bands at 12 k-points) on 32 vCPUs (AMD EPYC), summing to 4.0 min.", "r²SCAN+SOC single point with band energies (36 atoms, 32 k-points, with a search for the band edges over many further k-points): 52 s on 16 vCPUs (AMD EPYC).", "HSE06+SOC single point with band energies, 3 runs (36 atoms, 9 k-points): from 6.3 min (bands at 2 k-points) to 26 min (bands at 11 k-points) on 32 vCPUs (Intel Xeon), summing to 48 min.", "r²SCAN single point (36 atoms, 16 k-points): 18 s on 4 vCPUs (AMD EPYC).", "r²SCAN single point (36 atoms, 5×5×5 k-mesh): 18 s on 16 vCPUs (AMD EPYC).", "r²SCAN single point with band energies (36 atoms, 75 k-points, bands at 39 k-points): 35 s on 16 vCPUs (AMD EPYC).", "Together these used 28 vCPU-hours."]}}